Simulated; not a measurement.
{"formula": "BeSiAsP", "space_group": "Cc", "property": "electronic permittivity and Born charges", "method": {"name": "HSE06 perturbation theory, with the ions held, on the structure from r²SCAN", "program": "dft", "known_error": "In our tests of HSE06 on 19 crystals without moments, the electronic permittivity was typically 2% from the measured one, and at worst 35% too low."}, "notes": ["Those differ slightly, which adds to the error of any difference between the runs, and can by itself fail a check.", "The structure's stability wasn't tested in HSE06.", "The remaining notes are on the crystal's structure and ground state.", "The gap in r²SCAN is typically 20 to 30% too narrow, by our tests."], "caution": "Some of these results are doubtful; see the notes after them.", "values": {"electronic_permittivity": null, "refractive_index": null, "principal_refractive_indices": null, "birefringence": null, "reflectance_below_the_gap": null, "electronic_polarisability_Å3_per_formula_unit": null, "electronic_permittivity_tensor": null, "born_charges_e": null}, "structure": {"cell": {"a": 7.39, "b": 7.39, "c": 6.372, "beta": 125.22}, "sites": [["Be", "4a", 0, 0.133, 0], ["Si", "4a", 0.0134, 0.3807, 0.4999], ["As", "4a", 0.1241, 0.1164, 0.7501], ["P", "4a", 0.1392, 0.3685, 0.2499]], "relaxed_in": "r²SCAN", "starting_structure": "a calculated one from the Open Quantum Materials Database"}, "ground_state": {"method": "r²SCAN", "program": "dft", "energy_above_hull_meV_per_atom": 4, "magnetic_order": "none"}, "notes_on_the_results": {"notes": ["The numbers that follow are only as calculated, and are too unsure to count as results. The response to a field didn't converge with the k-points of our usual mesh, nor with those of a finer one.", "Electronic permittivity ε∞, with the ions held: 8.82 along b, and from 8.75 to 8.95 in the plane of a and c, with a mean of 8.84. Well below the gap and above the vibrations, the mean gives a refractive index of 2.973, and the birefringence is 0.033.", "Born charges in e, as means over directions: Be +1.06, Si +1.82, As −1.26 (principal values −1.54, −1.19 and −1.05), P −1.63 (principal values −1.81, −1.59 and −1.48).", "Where the gap without exact exchange is narrow or closed, as it is here, HSE06's electronic permittivity can be far off."]}, "run_times": {"this_property": ["HSE06 single point (8 atoms, 60 k-points): 9 s on 16 vCPUs (AMD EPYC).", "HSE06 DFPT permittivity and Born charges with their ground state (8 atoms, 60 k-points): 6.3 min on 16 vCPUs (AMD EPYC).", "HSE06 DFPT permittivity and Born charges with their ground state (8 atoms, 245 k-points): 24 min on 32 vCPUs (AMD EPYC).", "r²SCAN DFPT permittivity and Born charges with their ground state (8 atoms, 60 k-points): 25 s on 16 vCPUs (AMD EPYC).", "r²SCAN DFPT permittivity and Born charges with their ground state, 2 runs (8 atoms): 19 s (245 k-points) and 62 s (147 k-points, 686-point k-mesh for the density and further k-points of its own for the field's response) on 16 vCPUs (AMD EPYC).", "Together these used 15 vCPU-hours."]}}